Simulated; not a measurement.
{"formula": "BaMgO2", "space_group": "P3_121", "property": "effective masses", "method": {"name": "r²SCAN without spin–orbit coupling or phonons, as the bare bands' conductivity masses, averaged over each edge's carriers at 300 K", "program": "The DFT code and BoltzTraP2 26.3.1", "known_error": "We have no test on bands as narrow as its holes', whose masses depend strongly on the functional, and whose real carriers often hop as small polarons, while in our tests the electrons' masses of 12 semiconductors were 8% off HSE06's."}, "notes": ["A carrier's mass is the harmonic mean over directions.", "The distance to the next band is the least at one k-point, among the states within 0.1 eV of the edge.", "The remaining notes are on the crystal's structure and ground state.", "The gap in r²SCAN is typically 20 to 30% too narrow, by our tests."], "structure": {"cell": {"a": 5.901, "c": 6.753}, "sites": [["Ba", "3a", 0.3453, 0, "1/3"], ["Mg", "3b", 0.4248, 0, "5/6"], ["O", "6c", 0.1308, 0.702, 0.9599]], "relaxed_in": "r²SCAN", "starting_structure": "a calculated one from the Materials Project"}, "values": {"electron_mass_mₑ": 0.47, "electron_masses_by_direction_mₑ": {"in the ab plane": 0.49, "along c": 0.45}, "electron_density_of_states_mass_mₑ": 0.46, "effective_density_of_conduction_states_at_300_K_per_cm3": 7.9e+18, "conduction_bottom_at": "Γ", "distance_to_the_next_conduction_band_eV": 0.94, "hole_mass_mₑ": 8.8, "hole_masses_by_direction_mₑ": {"in the ab plane": 11, "along c": 6.6}, "hole_density_of_states_mass_mₑ": 14, "effective_density_of_valence_states_at_300_K_per_cm3": 1.3e+21, "valence_top_at": "M", "distance_to_the_next_valence_band_eV": 0.0}, "ground_state": {"method": "r²SCAN", "program": "dft", "energy_above_hull_meV_per_atom": 55, "magnetic_order": "none"}, "run_times": {"this_property": ["r²SCAN single point with band energies, 6 runs (12 atoms, 4×4×4 k-mesh): from 4 s (bands at 3 k-points) to 43 s (bands at 220 k-points) on 4 vCPUs, summing to 2.4 min.", "BoltzTraP2, band interpolation and Boltzmann transport (12 atoms, 7 bands, 274 irreducible k-points): 11 s on 4 vCPUs (Intel Xeon).", "Together these used 10 vCPU-minutes."]}}